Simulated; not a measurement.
{"formula": "SrTeSe2", "space_group": "P1", "property": "relaxed structure and formation energy", "method": {"name": "r²SCAN+rVV10", "program": "dft"}, "notes": ["The values with spin–orbit coupling rest on a further run, with no atom moved. All the others leave it out.", "The hull is built from a list of measured and predicted phases of these elements, in the same method. Most of those were relaxed by a learned potential and then loosely by DFT, which in a few left the potential's cell as it was.", "A label such as Sr1 counts that element's sites, in the structure's order.", "The formation energy is relative to fcc Sr (ferromagnetic in r²SCAN+rVV10, unlike the real metal; the moments lower that metal by about 8 meV per Sr atom), trigonal Te and trigonal Se.", "Our list of phases has no other structure of this formula, so none was compared.", "Without spin–orbit coupling, a narrow gap in r²SCAN+rVV10 of a compound of Sb, Te, Hg or Tl can be too wide as well as too narrow."], "caution": "Some of these results are doubtful; see the notes after them.", "values": {"formation_energy_eV_per_atom": -1.149, "energy_above_hull_meV_per_atom": 68, "cohesive_energy_eV_per_atom": 3.61, "band_gap_eV": 0.54, "gap_is_direct": false, "least_direct_gap_eV": 0.78, "density_g_per_cm3": 5.22, "volume_Å3_per_atom": 29.65, "magnetic_order": "none", "formation_energy_with_spin_orbit_eV_per_atom": -1.147, "band_gap_with_spin_orbit_eV": 0.45, "least_direct_gap_with_spin_orbit_eV": 0.77, "dimensions_of_bonding": 3, "is_polar": true, "nearest_neighbours_Å": {"Te–Se": 2.58, "Sr–Se": 3.12}, "neighbours": {"Sr1": "7 Se at 3.12 to 3.69 Å and 1 Te at 3.50 Å [1 more Te at 3.77 Å]", "Sr2": "7 Se at 3.15 to 3.32 Å and 3 Te (1 at 3.62, 1 at 3.85 and 1 at 3.94 Å) [2 more Te at 4.41 to 4.52 Å]", "Te1": "4 Se at 2.62 to 3.10 Å and 1 Sr at 3.62 Å", "Te2": "2 Se at 2.58 and 2.59 Å (105° apart) and 3 Sr (1 at 3.50, 1 at 3.85 and 1 at 3.94 Å)", "Se1 and Se4": "2 Te (1 at 2.58 to 2.59 and 1 at 2.96 to 3.10 Å) and 3 Sr at 3.19 to 3.32 Å", "Se2": "1 Te at 2.62 Å and 4 Sr (3 at 3.12 to 3.16 and 1 at 3.69 Å)", "Se3": "1 Te at 2.66 Å and 4 Sr at 3.17 to 3.29 Å"}, "lowest_mixture_of_other_formulas": [{"formula": "SrTeSe3", "space_group": "P2_12_12_1", "share_of_atoms": 0.625, "formation_energy_eV_per_atom": -0.992, "structure_is_by_analogy": true}, {"formula": "SrSe", "space_group": "Fm-3m", "share_of_atoms": 0.25, "formation_energy_eV_per_atom": -2.388, "structure_is_from": "the Materials Project"}, {"formula": "Te", "share_of_atoms": 0.125}], "energy_above_that_mixture_meV_per_atom": 68}, "structure": {"cell": {"a": 4.307, "b": 7.405, "c": 7.822, "alpha": 89.13, "beta": 72.47, "gamma": 85.74}, "sites": [["Sr", "1a", 0, 0, 0], ["Sr", "1a", 0.1946, 0.4935, 0.5734], ["Te", "1a", 0.5995, 0.043, 0.5401], ["Te", "1a", 0.7238, 0.5649, 0.0731], ["Se", "1a", 0.3673, 0.8219, 0.2735], ["Se", "1a", 0.5665, 0.7564, 0.7433], ["Se", "1a", 0.5929, 0.2614, 0.8081], ["Se", "1a", 0.8794, 0.3356, 0.2922]], "relaxed_in": "r²SCAN+rVV10", "before_relaxation": {"source": "a calculated one from the Alexandria database", "space_group": "P1", "cell": {"a": 4.351, "b": 7.486, "c": 7.824, "alpha": 89.47, "beta": 73.89, "gamma": 87.54}, "sites": [["Sr", "1a", 0, 0, 0], ["Sr", "1a", 0.1893, 0.5042, 0.591], ["Te", "1a", 0.6011, 0.0555, 0.5427], ["Te", "1a", 0.6774, 0.5678, 0.088], ["Se", "1a", 0.369, 0.8352, 0.2868], ["Se", "1a", 0.5821, 0.7681, 0.757], ["Se", "1a", 0.5861, 0.2715, 0.8227], ["Se", "1a", 0.8597, 0.3409, 0.3059]]}}, "notes_on_the_results": {"notes": ["DFT reaches this structure both by itself and after a learned potential has taken the relaxation's first steps. No distortion of lower symmetry was looked for, except any that an order of spins or orbitals brings, so the crystal may be unstable against one.", "With a gap as narrow as this crystal's, r²SCAN+rVV10 can put the wrong valley lowest, as it does in Ge.", "Through its 7 Se, Sr1 shares faces with 2 Sr, edges with 2 Sr and 3 Te, and corners with 8 Sr and 4 Te. Through its 7 Se, Sr2 shares faces with 2 Sr, edges with 2 Sr and 4 Te, and corners with 8 Sr and 2 Te. Through its 4 Se, Te1 shares edges with 6 Sr, and corners with 2 Sr and 2 Te (Te–Se–Te 123 to 140°). Through its 2 Se, Te2 shares an edge with 1 Sr, and corners with 4 Sr and 2 Te (Te–Se–Te 123 to 140°).", "No moments survive from a start with parallel spins.", "The band gap is indirect, from a point near k = (0.13, −0.33, 0.36) to Γ. The least direct gap lies at Γ. Here k is in the reciprocal axes of the conventional cell."], "on_the_method": {"known_error": "On compounds with a large volume per atom in our tests, it missed measured formation enthalpies by 0.06 eV per atom and volumes by 1.7% on average. Its competing phases and elements may have used any of our builds. Put on one zero, their energies agreed within 0.13 meV per atom in nine of ten, but about one magnetic run in fifty ended in another state."}}, "run_times": {"relaxation_and_ground_state": ["The learned potential PET-MAD, first guess at the structure, which DFT may not use (8 atoms): 16 s on 4 vCPUs (AMD EPYC).", "r²SCAN+rVV10 single point, 3 runs (8 atoms): from 19 s (60 k-points) to 53 s (48 k-points, spin-polarised) on 4 vCPUs (Intel Xeon), summing to 2.0 min.", "r²SCAN+rVV10 single point (8 atoms, 168 k-points): 11 s on 16 vCPUs (AMD EPYC).", "r²SCAN+rVV10 relaxation, 2 runs (8 atoms): 18 s (48 k-points, 9 steps) and 19 s (84 k-points, 11 steps) on 16 vCPUs.", "r²SCAN+rVV10 single point with band energies, 3 runs (8 atoms, 108 k-points): from 8 s (bands at 15 k-points) to 24 s (bands at 73 k-points) on 16 vCPUs, summing to 46 s.", "r²SCAN+rVV10+SOC single point with band energies (8 atoms, 60 k-points, bands at 15 k-points): 18 s on 16 vCPUs (AMD EPYC).", "r²SCAN+rVV10+SOC single point with band energies (8 atoms, 60 k-points, with a search for the band edges over many further k-points): 27 s on 16 vCPUs (Intel Xeon).", "Together these used 46 vCPU-minutes."]}}